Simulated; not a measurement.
{"formula": "Y5Co2O12", "space_group": "P1", "property": "a calculation that gave no result", "of": {"calculation": "a slab", "settings": {"faces": 3, "most_electrons": 3000, "hybrid_electrons": 1200, "states": true, "thickness": 12, "hybrid": true}, "face": "(0 0 1)", "cut": "1 of 2"}, "method": {"name": "a slab, for the crystal as relaxed in r²SCAN+U (U = 2.3 eV on Co)", "program": "dft"}, "notes": ["The remaining notes are on the crystal's structure and ground state.", "In our tests on oxides, the gap in r²SCAN with a U missed measured ones by 0.5 eV on average, and was about as often too wide as too narrow.", "r²SCAN+U can choose the wrong magnetic order, or give one to a crystal that really has none.", "With a U, an order of the d orbitals can distort a crystal far more than it really does."], "caution": "Some of these results are doubtful; see the notes after them.", "structure": {"cell": {"a": 5.716, "b": 6.695, "c": 7.147, "alpha": 105.46, "beta": 90.1, "gamma": 115.22}, "sites": [["Y", "1a", 0, 0, 0], ["Y", "1a", 0.0016, 0.9947, 0.4781], ["Y", "1a", 0.3071, 0.6119, 0.1426], ["Y", "1a", 0.6125, 0.2241, 0.2872], ["Y", "1a", 0.617, 0.227, 0.809], ["Co", "1a", 0.0725, 0.611, 0.6441], ["Co", "1a", 0.5601, 0.6114, 0.6429], ["O", "1a", 0.2084, 0.9223, 0.7202], ["O", "1a", 0.2103, 0.9157, 0.2185], ["O", "1a", 0.3107, 0.6131, 0.8162], ["O", "1a", 0.3143, 0.6094, 0.4739], ["O", "1a", 0.404, 0.3051, 0.065], ["O", "1a", 0.4091, 0.2916, 0.566], ["O", "1a", 0.7107, 0.918, 0.2212], ["O", "1a", 0.7282, 0.9311, 0.7217], ["O", "1a", 0.8115, 0.6118, 0.8172], ["O", "1a", 0.8155, 0.611, 0.4668], ["O", "1a", 0.8972, 0.3001, 0.5657], ["O", "1a", 0.9067, 0.308, 0.0683]], "relaxed_in": "r²SCAN+U (U = 2.3 eV on Co)", "starting_structure": "a guess, made by putting other elements into another crystal's structure, and relaxing or resizing it with learned potentials"}, "ground_state": {"method": "r²SCAN+U", "program": "dft", "energy_above_hull_meV_per_atom": 17, "magnetic_order": "antiferromagnetic"}, "notes_on_the_results": {"notes": ["Those differ slightly, which adds to the error of any difference between the runs, and can by itself fail a check.", "The slab of (0 0 1) gave no values. A run needed more time or memory than it was given.", "The remaining notes are on the crystal's structure and ground state.", "The crystal's structure is within 0.1 Å of space group C2.", "The crystal's relaxation began in space group C2/m with 19 atoms in the primitive cell, and didn't keep that symmetry."]}, "run_times": {"this_calculation": ["The learned potential PET-OMat, first guess at the structure, which DFT may not use (38 atoms): 9 s on 4 vCPUs (AMD EPYC).", "The learned potential PET-OMat, screening and relaxations of candidate slabs, 4 runs: from 78 s (at most 96 atoms, 1 face) to 11 min (at most 200 atoms, 8 faces) on 16 vCPUs, summing to 19 min.", "r²SCAN+U single point, out of memory, 4 runs (spin-polarised, cell with vacuum): from 10 s (114 atoms, 15 k-points) to 15 s (114 atoms, 16 k-points) on 32 vCPUs (Intel Xeon), summing to 55 s.", "r²SCAN+U single point, with its SCF unconverged, 3 runs (114 atoms, spin-polarised, cell with vacuum): from 80 min (15 k-points) to 1.8 h (16 k-points) on 32 vCPUs (Intel Xeon), summing to 4.6 h.", "r²SCAN+U single point (114 atoms, 16 k-points, spin-polarised, cell with vacuum): 88 min on 32 vCPUs (Intel Xeon).", "r²SCAN+U single point, 9 runs (spin-polarised): from 33 s (76 atoms, 4 k-points, cell with vacuum) to 48 min (114 atoms, 36 k-points, cell with vacuum) on 16 vCPUs, summing to 2.1 h.", "r²SCAN+U single point (114 atoms, 54 k-points, spin-polarised, cell with vacuum): 34 min on 32 vCPUs (AMD EPYC).", "r²SCAN+U relaxation in a fixed cell, 3 runs (spin-polarised, 6 steps): from 2.2 min (76 atoms, 9 k-points, cell with vacuum) to 4.0 min (114 atoms, 9 k-points, cell with vacuum) on 16 vCPUs (AMD EPYC), summing to 9.2 min.", "r²SCAN+U single point with band energies, 3 runs (spin-polarised): from 22 s (38 atoms, 18 k-points, bands at 1 k-point) to 4.3 min (114 atoms, 16 k-points, bands at 14 k-points, cell with vacuum) on 16 vCPUs (AMD EPYC), summing to 5.4 min.", "HSE06 single point with band energies (38 atoms, 18 k-points, bands at 6 k-points, spin-polarised): 4.3 min on 32 vCPUs (Intel Xeon).", "HSE06 single point (76 atoms, 4 k-points, spin-polarised, cell with vacuum): 4.5 h on 32 vCPUs (Intel Xeon).", "Together these used 403 vCPU-hours."]}}